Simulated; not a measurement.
{"material": "amorphous In₇₀Ge₂₅Sn₅ oxide", "family": "amorphous oxide semiconductors", "design": {"base": "In", "second": "Ge", "second_percent": 25, "third": "Sn", "third_percent": 5, "fourth": null, "fourth_percent": 0}, "nominal_atomic_percent": {"Ge": 9.43, "In": 26.42, "O": 62.26, "Sn": 1.89}, "method": "One cell of this glass, which learned potentials quenched from the melt and DFT then relaxed. One cell's values scatter about the glass's. Springs kept the hot anions from pairing. So fast a quench leaves more disorder than a real glass has, and the composition may really crystallise or unmix. VASP then calculated the cells in r²SCAN+rVV10 at one k-point, without spin. A cell counts as relaxed if no force is over 0.15 eV/Å. A learned potential proposes how the ions follow a strain or a field, and directions in which it slides are pinned. That can leave one cell's modulus a fifth too high. The moduli are Voigt's averages, an upper bound. Neighbours are counted within 1.32 times the cation's usual distance to its three nearest anions, and their means are over the cations. The mean bond length averages each kind of bond's median. The formation energy is from the elements' crystals and molecules, whose runs had their own cutoff and k-meshes, with no correction. The electrons' responses are plain r²SCAN's. ε∞ is from our DFT code, by perturbation theory on a 3×3×3 mesh, with the cells as VASP had relaxed them. The ions' part of κ is VASP's, with Born charges from a finite field at one k-point. The spectrum is VASP's, of independent electrons on a 3×3×3 mesh, with the empty bands raised by HSE06's shift. Tauc's line is fitted where α is 30,000 to 200,000 per cm, and no gap is given where it ends well below the cells' lowest transitions. The index is at 633 nm, from our DFT code's ε∞, with that spectrum's dispersion.", "check_against_measurements": {"summary": "Against measurements on dense films and bulk glasses of oxides and oxynitrides, this method's mean error, and its root-mean-square error in a change, were: density 1% low and 5% (45 cases); Young's modulus 18% low and 21% (29 cases); index 1% high and 3% (34 cases); dielectric constant κ 3% low and 37% (76 cases); Tauc gap 13% low and 23% (31 cases, and 1 with no value). Over amorphous materials of all sorts, they were 1% high and 2% for 50 bond lengths, and 1% high and 13% for 53 coordination numbers. No formation energy or thermal conductivity was compared. Those cases had ε∞ from VASP's finite field at one k-point, so the index and κ with our DFT code's ε∞ haven't been compared with measurements.", "properties": {"density": {"bar": "met", "least_change_taken_as_resolved": "12%"}, "Young's modulus": {"bar": "missed, with an error in a change of 21% (23% among films), against a bar of 11% and 64% for predicting no change", "least_change_taken_as_resolved": "26%"}, "refractive index": {"bar": "missed, with an error in a change of 4.1% among films, against a bar of 3.5% and 19% for predicting no change", "least_change_taken_as_resolved": "7%"}, "dielectric constant κ": {"bar": "missed, with an error in a change of 37% (45% among films), against a bar of 15% and 90% for predicting no change", "least_change_taken_as_resolved": "57%"}, "mean bond length": {"bar": "missed, with an error in a change of 2.7% among films, against a bar of 2% and 22% for predicting no change", "least_change_taken_as_resolved": "4%"}, "mean coordination number": {"bar": "missed, with an error in a change of 13% (15% among films), against a bar of 10% and 69% for predicting no change", "least_change_taken_as_resolved": "17%"}}}, "atoms_in_the_cell": {"Ge": 10, "In": 26, "O": 63, "Sn": 2}, "density_g_per_cm3": 6.146, "youngs_modulus_gpa": 94.496, "mean_coordination": 5.474, "mean_bond_length_angstrom": 2.084, "formation_energy_ev_per_atom": -1.776, "static_dielectric_constant": 13.134, "refractive_index": 2.052, "bulk_modulus_gpa": 99.989, "shear_modulus_gpa": 35.194, "electronic_dielectric_constant": 4.02, "hse06_gap_between_levels_at_gamma_ev": 2.503, "failures": [], "structure_from_the_learned_potential": {"cubic_cell_side_angstrom": 11.035, "positions_angstrom": {"Ge": [[7.096, 9.986, 9.081], [6.574, 5.992, 1.732], [4.131, 2.755, 9.144], [7.0, 4.027, 8.425], [0.851, 10.352, 6.522], [4.572, 7.934, 9.591], [6.182, 11.011, 6.502], [10.065, 9.945, 9.216], [4.179, 3.813, 6.395], [9.285, 0.644, 2.188]], "In": [[3.595, 10.948, 8.067], [3.803, 1.023, 0.941], [8.034, 2.97, 5.335], [10.553, 6.935, 7.474], [6.479, 0.847, 3.55], [8.417, 8.799, 1.49], [1.578, 4.934, 8.706], [3.27, 5.168, 0.593], [3.288, 10.56, 4.355], [0.774, 1.223, 9.618], [1.506, 4.701, 5.142], [3.033, 7.231, 6.713], [6.096, 8.152, 4.365], [0.799, 8.072, 4.368], [8.75, 9.318, 5.718], [1.041, 2.796, 1.943], [7.259, 1.884, 10.774], [8.814, 3.656, 2.365], [0.979, 10.339, 1.369], [6.194, 6.647, 7.314], [4.802, 3.287, 2.854], [3.173, 8.203, 1.989], [8.464, 6.206, 10.399], [1.677, 8.074, 10.054], [10.941, 1.497, 4.758], [9.915, 3.591, 7.908]], "O": [[3.512, 1.258, 9.781], [5.863, 2.916, 9.316], [6.483, 1.551, 5.76], [8.286, 3.212, 9.402], [9.681, 7.182, 0.688], [3.848, 3.755, 4.71], [9.849, 5.739, 8.956], [7.705, 10.203, 7.357], [3.359, 9.146, 9.167], [7.755, 4.886, 1.008], [6.858, 6.296, 3.445], [3.856, 2.389, 7.421], [1.421, 5.886, 10.649], [3.091, 10.146, 0.992], [5.647, 4.491, 7.065], [3.087, 3.187, 1.581], [4.429, 10.612, 6.156], [0.198, 4.983, 6.819], [0.52, 9.825, 10.152], [9.781, 2.254, 6.295], [9.021, 4.588, 4.242], [10.646, 6.737, 3.241], [10.465, 10.443, 5.386], [9.905, 10.218, 1.312], [1.77, 9.488, 3.267], [8.64, 8.978, 9.6], [6.792, 3.019, 3.472], [2.852, 4.868, 6.896], [0.052, 0.939, 2.654], [4.295, 6.678, 8.421], [1.703, 0.542, 5.411], [1.453, 1.281, 0.511], [7.638, 7.328, 5.912], [8.36, 8.424, 3.616], [9.849, 0.622, 9.184], [0.886, 3.197, 3.999], [5.044, 5.172, 1.735], [1.198, 8.182, 1.041], [8.072, 4.255, 7.014], [2.295, 6.129, 2.194], [7.691, 10.789, 2.3], [1.494, 7.058, 8.221], [1.526, 0.139, 7.962], [4.52, 8.967, 3.353], [10.139, 7.601, 5.58], [6.892, 5.691, 9.084], [5.618, 2.051, 1.061], [6.802, 10.131, 4.995], [8.924, 1.998, 1.062], [2.106, 6.612, 4.957], [10.587, 9.213, 7.658], [0.595, 3.148, 8.987], [5.712, 0.06, 8.275], [3.949, 7.323, 0.079], [1.918, 9.014, 6.083], [4.927, 7.509, 5.946], [6.906, 7.449, 0.782], [3.353, 4.179, 9.735], [8.946, 1.642, 3.725], [6.17, 8.437, 9.049], [10.724, 4.333, 1.511], [7.074, 10.884, 10.548], [4.376, 1.0, 3.235]], "Sn": [[8.845, 6.555, 4.287], [0.355, 6.288, 1.406]]}}, "structure_relaxed_by_dft": {"cubic_cell_side_angstrom": 11.023, "positions_angstrom": {"Ge": [[7.095, 9.968, 9.071], [6.554, 5.994, 1.723], [4.127, 2.746, 9.137], [6.993, 4.011, 8.419], [0.849, 10.341, 6.524], [4.577, 7.915, 9.582], [6.185, 11.004, 6.503], [10.061, 9.944, 9.211], [4.174, 3.795, 6.378], [9.273, 0.639, 2.189]], "In": [[3.595, 10.939, 8.055], [3.801, 1.009, 0.947], [8.021, 2.977, 5.333], [10.536, 6.931, 7.468], [6.475, 0.846, 3.549], [8.377, 8.814, 1.464], [1.589, 4.935, 8.685], [3.253, 5.16, 0.593], [3.282, 10.554, 4.364], [0.791, 1.233, 9.615], [1.49, 4.71, 5.12], [3.039, 7.233, 6.706], [6.09, 8.145, 4.361], [0.797, 8.078, 4.361], [8.743, 9.318, 5.694], [1.03, 2.796, 1.936], [7.263, 1.868, 10.76], [8.787, 3.659, 2.357], [0.974, 10.327, 1.369], [6.197, 6.632, 7.308], [4.794, 3.281, 2.837], [3.166, 8.193, 1.994], [8.448, 6.205, 10.384], [1.691, 8.067, 10.045], [10.925, 1.494, 4.76], [9.907, 3.587, 7.907]], "O": [[3.501, 1.251, 9.78], [5.861, 2.89, 9.305], [6.47, 1.567, 5.771], [8.29, 3.211, 9.401], [9.646, 7.172, 0.71], [3.854, 3.753, 4.689], [9.83, 5.739, 8.946], [7.71, 10.188, 7.345], [3.367, 9.13, 9.139], [7.736, 4.887, 0.998], [6.853, 6.294, 3.437], [3.843, 2.369, 7.413], [1.407, 5.874, 10.634], [3.091, 10.118, 0.972], [5.64, 4.477, 7.062], [3.078, 3.184, 1.572], [4.433, 10.592, 6.154], [0.186, 4.98, 6.804], [0.531, 9.814, 10.146], [9.765, 2.243, 6.302], [9.004, 4.587, 4.235], [10.644, 6.71, 3.249], [10.463, 10.422, 5.355], [9.89, 10.209, 1.291], [1.77, 9.491, 3.259], [8.644, 8.953, 9.583], [6.785, 3.026, 3.465], [2.844, 4.856, 6.879], [0.052, 0.936, 2.662], [4.288, 6.656, 8.414], [1.705, 0.556, 5.417], [1.454, 1.275, 0.524], [7.644, 7.322, 5.912], [8.365, 8.423, 3.598], [9.834, 0.639, 9.194], [0.889, 3.187, 3.991], [5.028, 5.165, 1.726], [1.187, 8.171, 1.043], [8.069, 4.261, 7.006], [2.283, 6.117, 2.199], [7.669, 10.777, 2.282], [1.491, 7.06, 8.208], [1.527, 0.146, 7.965], [4.511, 8.959, 3.358], [10.135, 7.599, 5.577], [6.871, 5.674, 9.088], [5.618, 2.039, 1.056], [6.795, 10.126, 4.981], [8.924, 1.999, 1.061], [2.102, 6.618, 4.953], [10.589, 9.227, 7.642], [0.606, 3.152, 8.981], [5.715, 0.056, 8.285], [3.935, 7.312, 0.083], [1.932, 9.013, 6.074], [4.93, 7.484, 5.934], [6.87, 7.453, 0.765], [3.357, 4.18, 9.722], [8.917, 1.619, 3.736], [6.177, 8.41, 9.029], [10.698, 4.331, 1.51], [7.088, 10.847, 10.558], [4.366, 0.996, 3.231]], "Sn": [[8.844, 6.556, 4.282], [0.345, 6.285, 1.403]]}}, "run_times": ["r²SCAN response to a field in our DFT code, 4 runs (98 to 101 atoms): 27 to 31 s each on one H100."]}